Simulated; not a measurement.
{"formula": "Hg4CdTe5", "space_group": "P3m1", "property": "electric field gradients and quadrupole couplings", "method": {"name": "r²SCAN+rVV10", "program": "dft", "known_error": "In our tests on 74 crystals, 83 quadrupole couplings of various elements lay typically 10% from the measured ones, and within 25% four times in five, though small ones can be far off."}, "notes": ["Spin–orbit coupling is left out, which can move the gradients at and beside Hg and Te. In our tests it moved some heavy elements' by next to nothing, and Bi's in Bi₂Se₃ by over half."], "caution": "Some of these results are doubtful; see the notes after them.", "values": {"sites": null}, "structure": {"cell": {"a": 4.606, "c": 37.833}, "sites": [["Hg", "1a", 0, 0, 0], ["Hg", "1a", 0, 0, 0.1999], ["Hg", "1a", 0, 0, 0.3996], ["Hg", "1a", 0, 0, 0.5996], ["Hg", "1a", 0, 0, 0.7998], ["Hg", "1b", "1/3", "2/3", 0.4995], ["Hg", "1b", "1/3", "2/3", 0.6997], ["Hg", "1b", "1/3", "2/3", 0.8999], ["Cd", "1b", "1/3", "2/3", 0.0997], ["Cd", "1b", "1/3", "2/3", 0.2994], ["Te", "1a", 0, 0, 0.0749], ["Te", "1a", 0, 0, 0.2747], ["Te", "1a", 0, 0, 0.4744], ["Te", "1a", 0, 0, 0.6745], ["Te", "1a", 0, 0, 0.8746], ["Te", "1b", "1/3", "2/3", 0.1745], ["Te", "1b", "1/3", "2/3", 0.3743], ["Te", "1b", "1/3", "2/3", 0.5744], ["Te", "1b", "1/3", "2/3", 0.7745], ["Te", "1b", "1/3", "2/3", 0.9747]], "relaxed_in": "r²SCAN+rVV10", "starting_structure": "a calculated one from the Alexandria database"}, "ground_state": {"method": "r²SCAN+rVV10", "program": "dft", "energy_above_hull_meV_per_atom": 8, "magnetic_order": "none"}, "notes_on_the_results": {"notes": ["The gradients are for atoms at rest. Vzz is the tensor's principal value of largest size, in 10²¹ V/m², and η its asymmetry. C_Q is the size of eQVzz/h, for ²⁰¹Hg, which has spin 3/2 and Q = +387 mb (Stone, IAEA, INDC(NDS)-0833, 2021). A site's number counts its element's sites in the structure's order. None is given as a value, since a gradient at Hg didn't settle.", "The gradient at Hg1 didn't settle, since its Vzz of about −0.12 changes by 0.06 on a coarser mesh of k-points.", "At Hg2, Vzz = −0.42 along c (towards a neighbouring Te) and η = 0, so ²⁰¹Hg has C_Q = 3.90 MHz and its NQR line at 1.95 MHz.", "The gradient at Hg3 didn't settle, since its Vzz of about 0.00 changes by 0.05 on a coarser mesh of k-points.", "At Hg4, Vzz = +0.33 along c (towards a neighbouring Te) and η = 0, so ²⁰¹Hg has C_Q = 3.09 MHz and its NQR line at 1.55 MHz.", "The gradient at Hg5 didn't settle, since its Vzz of about +0.11 changes by 0.08 on a coarser mesh of k-points.", "At Hg6, Vzz = +0.51 along c (towards a neighbouring Te) and η = 0, so ²⁰¹Hg has C_Q = 4.79 MHz and its NQR line at 2.39 MHz.", "At Hg7, Vzz = +0.21 along c (towards a neighbouring Te) and η = 0, so ²⁰¹Hg has C_Q = 1.99 MHz and its NQR line at 0.997 MHz. A coarser mesh of k-points changes it by 24%.", "The gradient at Hg8 didn't settle, since its Vzz of about +0.09 changes by 0.08 on a coarser mesh of k-points.", "Vzz at other sites: Cd1 +0.42, Cd2 +0.52, Te1 +8.72, Te2 +8.54, Te3 +0.67, Te4 +1.02, Te5 +1.16, Te6 −6.88, Te7 −7.03, Te8 +0.91, Te9 +1.12, Te10 +1.16.", "At another element's site that isn't called unsure, a coarser mesh of k-points may change the gradient by up to a quarter, or by 0.04 × 10²¹ V/m² where it is small.", "The remaining notes are on the crystal's structure and ground state.", "The ground state's bands, in r²SCAN+rVV10, touch or overlap only slightly, and that functional can close a real gap."]}, "run_times": {"this_property": ["r²SCAN+rVV10 single point with electric field gradients, 2 runs (20 atoms, 800 eV cutoff): 93 s (144 k-points) and 3.5 min (392 k-points) on 16 vCPUs (AMD EPYC)."]}}